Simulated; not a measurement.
{"formula": "Y7CoI12", "space_group": "R-3", "property": "electric field gradients and quadrupole couplings", "method": {"name": "r²SCAN+rVV10", "program": "dft", "known_error": "In our tests on 74 crystals, 83 quadrupole couplings of various elements lay typically 10% from the measured ones, and within 25% four times in five, though small ones can be far off."}, "notes": ["The gradients are for atoms at rest. Vzz is the tensor's principal value of largest size. A coupling is the size of eQVzz/h, for the isotope's tabulated quadrupole moment Q (Stone, IAEA, INDC(NDS)-0833, 2021). A site's number counts its element's sites in the structure's order.", "Spin–orbit coupling is left out, which can move the gradients at and beside I. In our tests it moved some heavy elements' by next to nothing, and Bi's in Bi₂Se₃ by over half."], "caution": "Some of these results are doubtful; see the notes after them.", "structure": {"cell": {"a": 15.338, "c": 10.704}, "sites": [["Y", "3a", 0, 0, 0], ["Y", "18f", 0.043, 0.1562, 0.3629], ["Co", "3b", 0, 0, 0.5], ["I", "18f", 0.0159, 0.5872, 0.1594], ["I", "18f", 0.0509, 0.1818, 0.8392]], "relaxed_in": "r²SCAN+rVV10", "starting_structure": "a calculated one from the Materials Cloud three-dimensional crystals database, as copied in the data set Massive Atomic Diversity"}, "values": {"sites": {"Y1": {"Vzz_1e21_V_per_m2": 0.83, "asymmetry": 0.0}, "Y2": {"Vzz_1e21_V_per_m2": -7.08, "asymmetry": 0.32}, "Co": {"Vzz_1e21_V_per_m2": -0.65, "asymmetry": 0.0, "isotope": "59Co", "quadrupole_coupling_size_MHz": 6.63, "highest_NQR_line_MHz": 1.42}, "I1": {"Vzz_1e21_V_per_m2": 16.5, "asymmetry": 0.93, "Vzz_axis": "towards a neighbouring Y", "isotope": "127I", "quadrupole_coupling_size_MHz": 275, "highest_NQR_line_MHz": 73.5}, "I2": {"Vzz_1e21_V_per_m2": -7.12, "asymmetry": 0.8, "Vzz_axis": "at right angles to c", "isotope": "127I", "quadrupole_coupling_size_MHz": 119, "highest_NQR_line_MHz": 32.4}}}, "ground_state": {"method": "r²SCAN+rVV10", "program": "dft", "energy_above_hull_meV_per_atom": 0, "magnetic_order": "none"}, "notes_on_the_results": {"notes": ["By Löwdin's projections, I1's p orbital along the axis of Vzz holds 1.72 electrons, and the two across it 1.83 each on average; I2's p orbital along the axis of Vzz holds 1.79 electrons, and the two across it 1.74 each on average. These counts move charge from anions to cations, so they compare only between sites with like neighbours, and to about 0.03 electron. In our tests an imbalance of under 0.2 electron followed the gradient poorly.", "Where the asymmetry is near 1, Vzz's sign and axis say little.", "The remaining notes are on the crystal's structure and ground state.", "The ground state's band edges weren't searched for again with spin–orbit coupling, so its gap with that may be too wide.", "In r²SCAN+rVV10, a gap as narrow as this crystal's is often half the real one, or less."]}, "run_times": {"this_property": ["r²SCAN+rVV10 single point with electric field gradients (20 atoms, 4×4×4 k-mesh): 20 s on 16 vCPUs (AMD EPYC).", "r²SCAN+rVV10 single point (20 atoms, 4×4×4 k-mesh): 28 s on 16 vCPUs (AMD EPYC).", "Together these used 13 vCPU-minutes."]}}